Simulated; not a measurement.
{"formula": "C7H11CuI2N2", "space_group": "C2/m", "property": "relaxed structure and formation energy", "method": {"name": "r²SCAN+rVV10", "program": "dft", "known_error": "On molecular and organic crystals with hydrogen in our tests, none with a Hubbard U, it put 14 formation energies 0.1 eV per atom below their measured enthalpies, and made volumes 5% too small, on average. Its competing phases and elements may have used one too. Put on one zero, their energies agreed within 0.13 meV per atom in nine of ten, but about one magnetic run in fifty ended in another state."}, "notes": ["The values with spin–orbit coupling rest on a further run, with no atom moved. All the others leave it out.", "The hull is built from a list of measured and predicted phases of these elements, in the same method. Most of those were relaxed by a learned potential and then loosely by DFT, which in a few left the potential's cell as it was.", "In our tests the cohesive energies of 22 transition metals missed by 0.4 eV per atom on average, and a compound carries its elements' errors in proportion.", "The formation energy leaves out zero-point energy, which matters with so much hydrogen, and in our tests those of compounds rich in N–H bonds lay 0.06 to 0.19 eV per atom below their measured enthalpies.", "An organic compound can lie far above the hull and still keep, since its bonds change only over high barriers.", "The groups are judged by their atoms' distances, and leave out bonds to metals.", "A label such as N1 counts that element's sites, in the structure's order.", "The formation energy is relative to N₂ molecules, H₂ molecules, fcc Cu, graphite and solid I₂.", "Our list of phases has no other structure of this formula, so none was compared.", "r²SCAN binds monovalent Cu in halides too weakly against divalent Cu and the metal, by 0.3 to 0.5 eV for each Cu atom in our tests against measurement. So it makes the real CuCl, CuBr and CuI unstable, and halides with less Cu too stable.", "r²SCAN+rVV10 puts Cu's and Ag's filled d levels too high, so such a compound's gap is typically 0.6 to 1.1 eV too narrow, and can close."], "structure": {"cell": {"a": 19.377, "b": 6.445, "c": 8.738, "beta": 101.06}, "sites": [["N", "4i", 0.1794, 0, 0.8301], ["N", "4i", 0.26, 0, 0.0634], ["H", "4i", 0.0516, 0, 0.692], ["H", "4i", 0.1407, 0, 0.8952], ["H", "4i", 0.1978, 0, 0.4594], ["H", "4i", 0.2197, 0, 0.1225], ["H", "4i", 0.3108, 0, 0.1212], ["H", "4i", 0.355, 0, 0.8816], ["H", "4i", 0.3928, 0, 0.6369], ["H", "8j", 0.0707, 0.1363, 0.5286], ["H", "8j", 0.1653, 0.3643, 0.5116], ["Cu", "4g", 0, 0.2951, 0], ["C", "4i", 0.084, 0, 0.6028], ["C", "4i", 0.1605, 0, 0.6718], ["C", "4i", 0.2127, 0, 0.5855], ["C", "4i", 0.2473, 0, 0.9077], ["C", "4i", 0.2841, 0, 0.6597], ["C", "4i", 0.3008, 0, 0.8203], ["C", "4i", 0.3403, 0, 0.5647], ["I", "4i", 0.0869, 0, 0.1518], ["I", "4i", 0.4488, 0, 0.2099]], "relaxed_in": "r²SCAN+rVV10", "before_relaxation": {"source": "a measured one from the Crystallography Open Database", "space_group": "C2/m", "cell": {"a": 19.003, "b": 6.719, "c": 9.216, "beta": 99.37}, "sites": [["N", "4i", 0.1821, 0, 0.8093], ["N", "4i", 0.2652, 0, 0.0244], ["H", "4i", 0.0576, 0, 0.6796], ["H", "4i", 0.1491, 0, 0.8631], ["H", "4i", 0.2033, 0, 0.4733], ["H", "4i", 0.2305, 0, 0.0738], ["H", "4i", 0.3085, 0, 0.0696], ["H", "4i", 0.3516, 0, 0.8364], ["H", "4i", 0.3921, 0, 0.6139], ["H", "8j", 0.0731, 0.1167, 0.5409], ["H", "8j", 0.1572, 0.3833, 0.5105], ["Cu", "4g", 0, 0.2586, 0], ["C", "4i", 0.0848, 0, 0.6005], ["C", "4i", 0.1628, 0, 0.6616], ["C", "4i", 0.2155, 0, 0.5752], ["C", "4i", 0.2517, 0, 0.877], ["C", "4i", 0.2881, 0, 0.6414], ["C", "4i", 0.3041, 0, 0.7916], ["C", "4i", 0.3467, 0, 0.55], ["I", "4i", 0.0936, 0, 0.1449], ["I", "4i", 0.4506, 0, 0.1872]]}}, "values": {"formation_energy_eV_per_atom": -0.176, "energy_above_hull_meV_per_atom": 127, "cohesive_energy_eV_per_atom": 4.36, "band_gap_eV": 1.56, "gap_is_direct": true, "least_direct_gap_eV": 1.56, "density_g_per_cm3": 2.73, "volume_Å3_per_atom": 11.64, "magnetic_order": "none", "formation_energy_with_spin_orbit_eV_per_atom": -0.174, "band_gap_with_spin_orbit_eV": 1.51, "least_direct_gap_with_spin_orbit_eV": 1.51, "covalent_groups_of_non_metals_per_formula_unit": {"C7H11N2": 1}, "dimensions_of_bonding": 1, "is_polar": false, "nearest_neighbours_Å": {"N–H": 1.02, "H–C": 1.08, "N–C": 1.34, "C–C": 1.37, "Cu–I": 2.61, "H–I": 2.64}, "neighbours": {"N1": "1 H at 1.03 Å and 2 C at 1.36 Å (C–N–C 124°)", "N2": "2 H at 1.02 Å (121° apart) and 1 C at 1.34 Å", "H1, H3, H6, H7, H8 and H9": "1 C at 1.08 to 1.09 Å", "H2, H4 and H5": "1 N at 1.02 to 1.03 Å, facing 1 I at 2.64 to 2.65 Å (N–H···I 156 to 168°)", "Cu": "4 I (2 at 2.61 and 2 at 2.71 Å) and 1 Cu at 2.64 Å [CuI₄ tetrahedron, angles 91 to 119°]", "C1 and C7": "3 H at 1.09 Å and 1 C at 1.49 Å", "C2": "1 N at 1.36 Å and 2 C at 1.37 and 1.49 Å", "C3 and C6": "1 H at 1.08 Å and 2 C at 1.37 to 1.41 Å (C–C–C 120 to 121°)", "C4": "2 N at 1.34 and 1.36 Å and 1 C at 1.40 Å", "C5": "3 C (1 at 1.38, 1 at 1.41 and 1 at 1.49 Å)", "I1": "2 H at 2.64 and 2.65 Å (bonded to other atoms) and 2 Cu at 2.71 Å (Cu–I–Cu 89°)", "I2": "2 Cu at 2.61 Å (61° apart)"}, "lowest_mixture_of_other_formulas": [{"formula": "NH4I", "space_group": "P4/nmm", "share_of_atoms": 0.522, "formation_energy_eV_per_atom": -0.499, "structure_is_from": "the Materials Project"}, {"formula": "C", "share_of_atoms": 0.272}, {"formula": "CH4", "space_group": "I-43m", "share_of_atoms": 0.163, "formation_energy_eV_per_atom": -0.258, "structure_is_from": "the Materials Project"}, {"formula": "Cu", "share_of_atoms": 0.043}], "energy_above_that_mixture_meV_per_atom": 127}, "measured": ["Measured at an unlisted temperature: a = 19.003 Å, b = 6.719 Å, c = 9.216 Å and β = 99.37° (Haddad et al., Acta Crystallographica E, 2004; COD 2203066). The relaxed volume is 7.8% smaller. In the measured cell, the relaxed fractional coordinates put the farthest atom 0.52 Å from its measured place. One Cu atom's nearest Cu in the measured crystal lies at 3.24 Å, and in the relaxed one those two lie 2.64 Å apart. One C atom's nearest C in the measured crystal lies at 1.37 Å, and in the relaxed one those two lie 1.40 Å apart. Either the calculation or the measurement may be at fault, since published coordinates are often much less sure than the cell.", "Measured: volume 12.62 Å³/atom (296 K, diffraction)."], "notes_on_the_results": {"notes": ["DFT reaches this structure both by itself and after a learned potential has taken the relaxation's first steps. No distortion of lower symmetry was looked for, except any that an order of spins or orbitals brings, so the crystal may be unstable against one.", "Its volume ends 8% smaller than in the measured structure from which it began. The calculation leaves out thermal and zero-point expansion.", "Through its 4 I, Cu shares edges with 2 Cu. That count leaves out N and C.", "The strongest bonds, judged by their lengths, form chains and separate C₇H₁₁N₂ groups, and the shortest contact between those is H–H at 2.38 Å. That joins two of one kind of part, and not parts of different kinds. Between atoms other than H it is N–C at 3.24 Å.", "No moments survive from a start with parallel spins.", "The band gap is direct, at the zone-boundary point k = (1, 0, −0.5). The valence bands are as high at the zone-boundary point k = (0, 0, 0.5), to within 0.01 eV. Here k is in the reciprocal axes of the conventional cell."]}, "run_times": {"relaxation_and_ground_state": ["The learned potential PET-MAD, first guess at the structure, which DFT may not use (46 atoms): 22 s on 4 vCPUs (Intel Xeon).", "r²SCAN+rVV10 single point, 2 runs (46 atoms, 16 k-points, spin-polarised): 10 to 12 s each on 16 vCPUs (AMD EPYC).", "r²SCAN+rVV10 single point (46 atoms, 12 k-points): 13 s on 4 vCPUs (AMD EPYC).", "r²SCAN+rVV10 relaxation, 4 runs (46 atoms): from 12 s (12 k-points, 6 steps) to 24 s (16 k-points, 11 steps) on 16 vCPUs (AMD EPYC), summing to 75 s.", "r²SCAN+rVV10 single point with band energies, 2 runs (46 atoms, 25 k-points): 15 s (bands at 36 k-points) and 21 s (bands at 63 k-points) on 16 vCPUs (AMD EPYC).", "r²SCAN+rVV10+SOC single point with band energies (46 atoms, 12 k-points, bands at 12 k-points): 21 s on 16 vCPUs (AMD EPYC).", "Together these used 43 vCPU-minutes."]}}